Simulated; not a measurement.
{"series": "on α-cristobalite SiO₂(101) with 4.9 single silanols per nm²: first Ni(acac)₂ binds at O–H and loses acac as Hacac; and in this step HY replaces the grafted group's acac with Y, releasing Hacac", "what_changes": "the molecule HY", "about": "These values are gathered from the members' own records, and the series may have further members that aren't given here. A pair of members is compared in the methods that have both. The methods disagree on it if two put it in opposite orders, each by more than any stated margin, and it's otherwise too close to tell if one is within that margin. Signs are counted likewise. A percentage is null where the mean size is within the margin. Agreement between methods doesn't show that they're right.", "quantities": [{"quantity": "the barrier from the lowest earlier minimum on the surface to the saddle, in eV", "methods_and_checks": ["Plane-wave PAW DFT on slabs in the DFT code, with no zero-point terms. A learned potential proposed the structures, r²SCAN+rVV10 converged them, and any other method is a single point on those. This sort of step missed our check against measurements. Against 4 measured apparent activation energies, of silanes with silica's OH and of water with Al–CH₃, with zero-point terms added, r²SCAN+rVV10 was off by 0.27 eV on average (31% of their mean size), and too low in 2. On the same structures the error was 0.26 eV (30%) in HSE06-D3(BJ), 0.28 eV (33%) in rev-vdW-DF2, 0.48 eV (56%) in RPBE. Of 5 differences over 0.3 eV between those cases, r²SCAN+rVV10 had the right sign in 3, and was off by 0.45 eV (55%) on average. One reference was measured in supercritical CO₂, and one is our slope through two measured rates. No barrier of a metal precursor, or on a nitride, was checked. As a rough test of energies, one molecule's ligand exchanges in r²SCAN+rVV10 released this share of a whole cycle's measured heat, which includes the film's condensation: 72% for Al₂O₃. RPBE has no dispersion term, so can put a state that dispersion binds, as it does a large adsorbed molecule, far too high. The methods' agreement is therefore also counted without it."], "members": [{"member": "HCOOH", "note": "Its own record lists a doubt.", "r²SCAN+rVV10": 1.03, "HSE06-D3(BJ)": 0.99, "rev-vdW-DF2": 1.07, "RPBE": 1.18, "ωB97M-V": 0.87}, {"member": "H₂", "note": "Its own record lists a doubt.", "r²SCAN+rVV10": 1.42, "HSE06-D3(BJ)": 1.44, "rev-vdW-DF2": 1.32, "RPBE": 1.36, "ωB97M-V": 1.56}, {"member": "H₂O", "note": "Its own record lists a doubt. Its saddle is very loose, or another motion's.", "r²SCAN+rVV10": 1.81, "HSE06-D3(BJ)": 1.84, "rev-vdW-DF2": 1.64, "RPBE": 1.72, "ωB97M-V": 1.79}, {"member": "H₂S", "r²SCAN+rVV10": 0.43, "HSE06-D3(BJ)": 0.4, "rev-vdW-DF2": 0.24, "RPBE": 0.18, "ωB97M-V": 0.67}, {"member": "NH₃", "note": "No saddle was found, and the barrier is unknown."}, {"member": "N₂H₄", "note": "Its own record lists a doubt.", "r²SCAN+rVV10": 1.28, "HSE06-D3(BJ)": 1.2, "rev-vdW-DF2": 1.24, "RPBE": 1.18, "ωB97M-V": 1.36}], "agreement": {"margin": 0.03, "all methods but RPBE": {"on_each_member's_sign": {"agree": 5, "disagree": 0}, "on_each_pair's_order": {"agree": 10, "disagree": 0}}, "all methods": {"on_each_member's_sign": {"agree": 5, "disagree": 0}, "on_each_pair's_order": {"agree": 9, "disagree": 0, "too_close_to_tell": 1}}, "HSE06-D3(BJ) against r²SCAN+rVV10": {"on_each_member's_sign": {"agree": 5, "disagree": 0}, "on_each_pair's_order": {"agree": 10, "disagree": 0}, "mean_difference": -0.02, "mean_absolute_difference_as_percent_of_the_mean_size": 3.4, "mean_absolute_difference_in_changes_between_members_as_percent_of_their_mean_size": 8.9}, "rev-vdW-DF2 against r²SCAN+rVV10": {"on_each_member's_sign": {"agree": 5, "disagree": 0}, "on_each_pair's_order": {"agree": 10, "disagree": 0}, "mean_difference": -0.092, "mean_absolute_difference_as_percent_of_the_mean_size": 9.0, "mean_absolute_difference_in_changes_between_members_as_percent_of_their_mean_size": 18.7}, "ωB97M-V against r²SCAN+rVV10": {"on_each_member's_sign": {"agree": 5, "disagree": 0}, "on_each_pair's_order": {"agree": 10, "disagree": 0}, "mean_difference": 0.056, "mean_absolute_difference_as_percent_of_the_mean_size": 10.7, "mean_absolute_difference_in_changes_between_members_as_percent_of_their_mean_size": 30.5}, "RPBE against r²SCAN+rVV10": {"on_each_member's_sign": {"agree": 5, "disagree": 0}, "on_each_pair's_order": {"agree": 9, "disagree": 0, "too_close_to_tell": 1}, "mean_difference": -0.07, "mean_absolute_difference_as_percent_of_the_mean_size": 10.9, "mean_absolute_difference_in_changes_between_members_as_percent_of_their_mean_size": 26.7}}}, {"quantity": "the largest rise on the whole way from the reactants to the products, any desorption included, in eV", "methods_and_checks": ["Plane-wave PAW DFT on slabs in the DFT code, with no zero-point terms. A learned potential proposed the structures, r²SCAN+rVV10 converged them, and any other method is a single point on those. This sort of step missed our check against measurements. Against 4 measured apparent activation energies, of silanes with silica's OH and of water with Al–CH₃, with zero-point terms added, r²SCAN+rVV10 was off by 0.27 eV on average (31% of their mean size), and too low in 2. On the same structures the error was 0.26 eV (30%) in HSE06-D3(BJ), 0.28 eV (33%) in rev-vdW-DF2, 0.48 eV (56%) in RPBE. Of 5 differences over 0.3 eV between those cases, r²SCAN+rVV10 had the right sign in 3, and was off by 0.45 eV (55%) on average. One reference was measured in supercritical CO₂, and one is our slope through two measured rates. No barrier of a metal precursor, or on a nitride, was checked. As a rough test of energies, one molecule's ligand exchanges in r²SCAN+rVV10 released this share of a whole cycle's measured heat, which includes the film's condensation: 72% for Al₂O₃. RPBE has no dispersion term, so can put a state that dispersion binds, as it does a large adsorbed molecule, far too high. The methods' agreement is therefore also counted without it."], "members": [{"member": "HCOOH", "note": "Its own record lists a doubt.", "r²SCAN+rVV10": 2.07, "HSE06-D3(BJ)": 1.94, "rev-vdW-DF2": 1.83, "RPBE": 1.18, "ωB97M-V": 1.95}, {"member": "H₂", "note": "Its own record lists a doubt.", "r²SCAN+rVV10": 2.23, "HSE06-D3(BJ)": 2.06, "rev-vdW-DF2": 1.91, "RPBE": 1.47, "ωB97M-V": 2.15}, {"member": "H₂O", "note": "Its own record lists a doubt.", "r²SCAN+rVV10": 2.48, "HSE06-D3(BJ)": 2.39, "rev-vdW-DF2": 2.05, "RPBE": 1.72, "ωB97M-V": 2.53}, {"member": "H₂S", "r²SCAN+rVV10": 1.42, "HSE06-D3(BJ)": 1.33, "rev-vdW-DF2": 0.96, "RPBE": 0.27, "ωB97M-V": 1.52}, {"member": "NH₃", "note": "No saddle was found, and the barrier is unknown."}, {"member": "N₂H₄", "note": "Its own record lists a doubt.", "r²SCAN+rVV10": 2.62, "HSE06-D3(BJ)": 2.51, "rev-vdW-DF2": 2.2, "RPBE": 1.18, "ωB97M-V": 2.69}], "agreement": {"margin": 0.03, "all methods but RPBE": {"on_each_member's_sign": {"agree": 5, "disagree": 0}, "on_each_pair's_order": {"agree": 10, "disagree": 0}}, "all methods": {"on_each_member's_sign": {"agree": 5, "disagree": 0}, "on_each_pair's_order": {"agree": 7, "disagree": 2, "too_close_to_tell": 1}}, "HSE06-D3(BJ) against r²SCAN+rVV10": {"on_each_member's_sign": {"agree": 5, "disagree": 0}, "on_each_pair's_order": {"agree": 10, "disagree": 0}, "mean_difference": -0.118, "mean_absolute_difference_as_percent_of_the_mean_size": 5.5, "mean_absolute_difference_in_changes_between_members_as_percent_of_their_mean_size": 7.1}, "rev-vdW-DF2 against r²SCAN+rVV10": {"on_each_member's_sign": {"agree": 5, "disagree": 0}, "on_each_pair's_order": {"agree": 10, "disagree": 0}, "mean_difference": -0.374, "mean_absolute_difference_as_percent_of_the_mean_size": 17.3, "mean_absolute_difference_in_changes_between_members_as_percent_of_their_mean_size": 19.6}, "ωB97M-V against r²SCAN+rVV10": {"on_each_member's_sign": {"agree": 5, "disagree": 0}, "on_each_pair's_order": {"agree": 10, "disagree": 0}, "mean_difference": 0.004, "mean_absolute_difference_as_percent_of_the_mean_size": 3.9, "mean_absolute_difference_in_changes_between_members_as_percent_of_their_mean_size": 21.0}, "RPBE against r²SCAN+rVV10": {"on_each_member's_sign": {"agree": 5, "disagree": 0}, "on_each_pair's_order": {"agree": 7, "disagree": 2, "too_close_to_tell": 1}, "mean_difference": -1.0, "mean_absolute_difference_as_percent_of_the_mean_size": 46.2, "mean_absolute_difference_in_changes_between_members_as_percent_of_their_mean_size": 62.3}}}, {"quantity": "the saddle's energy from the gas, in eV", "methods_and_checks": ["Plane-wave PAW DFT on slabs in the DFT code, with no zero-point terms. A learned potential proposed the structures, r²SCAN+rVV10 converged them, and any other method is a single point on those. This sort of step missed our check against measurements. Against 4 measured apparent activation energies, of silanes with silica's OH and of water with Al–CH₃, with zero-point terms added, r²SCAN+rVV10 was off by 0.27 eV on average (31% of their mean size), and too low in 2. On the same structures the error was 0.26 eV (30%) in HSE06-D3(BJ), 0.28 eV (33%) in rev-vdW-DF2, 0.48 eV (56%) in RPBE. Of 5 differences over 0.3 eV between those cases, r²SCAN+rVV10 had the right sign in 3, and was off by 0.45 eV (55%) on average. One reference was measured in supercritical CO₂, and one is our slope through two measured rates. No barrier of a metal precursor, or on a nitride, was checked. As a rough test of energies, one molecule's ligand exchanges in r²SCAN+rVV10 released this share of a whole cycle's measured heat, which includes the film's condensation: 72% for Al₂O₃. RPBE has no dispersion term, so can put a state that dispersion binds, as it does a large adsorbed molecule, far too high. The methods' agreement is therefore also counted without it."], "members": [{"member": "HCOOH", "note": "Its own record lists a doubt.", "r²SCAN+rVV10": -0.28, "HSE06-D3(BJ)": -0.17, "rev-vdW-DF2": -0.05, "RPBE": 0.71, "ωB97M-V": -0.29}, {"member": "H₂", "note": "Its own record lists a doubt.", "r²SCAN+rVV10": 1.33, "HSE06-D3(BJ)": 1.36, "rev-vdW-DF2": 1.28, "RPBE": 1.47, "ωB97M-V": 1.46}, {"member": "H₂O", "note": "Its own record lists a doubt. Its saddle is very loose, or another motion's.", "r²SCAN+rVV10": 0.89, "HSE06-D3(BJ)": 1.05, "rev-vdW-DF2": 0.99, "RPBE": 1.49, "ωB97M-V": 0.92}, {"member": "H₂S", "r²SCAN+rVV10": -0.15, "HSE06-D3(BJ)": -0.13, "rev-vdW-DF2": -0.2, "RPBE": 0.27, "ωB97M-V": 0.14}, {"member": "NH₃", "note": "No saddle was found, and the barrier is unknown."}, {"member": "N₂H₄", "note": "Its own record lists a doubt.", "r²SCAN+rVV10": -0.06, "HSE06-D3(BJ)": 0.26, "rev-vdW-DF2": -0.66, "RPBE": 0.25, "ωB97M-V": 0.38}], "agreement": {"margin": 0.03, "all methods but RPBE": {"on_each_member's_sign": {"agree": 3, "disagree": 2}, "on_each_pair's_order": {"agree": 7, "disagree": 3}}, "all methods": {"on_each_member's_sign": {"agree": 2, "disagree": 3}, "on_each_pair's_order": {"agree": 6, "disagree": 3, "too_close_to_tell": 1}}, "HSE06-D3(BJ) against r²SCAN+rVV10": {"on_each_member's_sign": {"agree": 4, "disagree": 1}, "on_each_pair's_order": {"agree": 10, "disagree": 0}, "mean_difference": 0.128, "mean_absolute_difference_as_percent_of_the_mean_size": 23.6, "mean_absolute_difference_in_changes_between_members_as_percent_of_their_mean_size": 17.1}, "rev-vdW-DF2 against r²SCAN+rVV10": {"on_each_member's_sign": {"agree": 5, "disagree": 0}, "on_each_pair's_order": {"agree": 7, "disagree": 3}, "mean_difference": -0.074, "mean_absolute_difference_as_percent_of_the_mean_size": 38.0, "mean_absolute_difference_in_changes_between_members_as_percent_of_their_mean_size": 42.5}, "ωB97M-V against r²SCAN+rVV10": {"on_each_member's_sign": {"agree": 3, "disagree": 2}, "on_each_pair's_order": {"agree": 10, "disagree": 0}, "mean_difference": 0.176, "mean_absolute_difference_as_percent_of_the_mean_size": 33.2, "mean_absolute_difference_in_changes_between_members_as_percent_of_their_mean_size": 27.2}, "RPBE against r²SCAN+rVV10": {"on_each_member's_sign": {"agree": 2, "disagree": 3}, "on_each_pair's_order": {"agree": 6, "disagree": 2, "too_close_to_tell": 2}, "mean_difference": 0.492, "mean_absolute_difference_as_percent_of_the_mean_size": 90.8, "mean_absolute_difference_in_changes_between_members_as_percent_of_their_mean_size": 46.7}}}, {"quantity": "the adsorption energy, in eV", "methods_and_checks": ["Plane-wave PAW DFT on slabs in the DFT code, with no zero-point terms. A learned potential proposed the structures, r²SCAN+rVV10 converged them, and any other method is a single point on those. This sort of step missed our check against measurements. Against 4 measured apparent activation energies, of silanes with silica's OH and of water with Al–CH₃, with zero-point terms added, r²SCAN+rVV10 was off by 0.27 eV on average (31% of their mean size), and too low in 2. On the same structures the error was 0.26 eV (30%) in HSE06-D3(BJ), 0.28 eV (33%) in rev-vdW-DF2, 0.48 eV (56%) in RPBE. Of 5 differences over 0.3 eV between those cases, r²SCAN+rVV10 had the right sign in 3, and was off by 0.45 eV (55%) on average. One reference was measured in supercritical CO₂, and one is our slope through two measured rates. No barrier of a metal precursor, or on a nitride, was checked. As a rough test of energies, one molecule's ligand exchanges in r²SCAN+rVV10 released this share of a whole cycle's measured heat, which includes the film's condensation: 72% for Al₂O₃. RPBE has no dispersion term, so can put a state that dispersion binds, as it does a large adsorbed molecule, far too high. The methods' agreement is therefore also counted without it."], "members": [{"member": "HCOOH", "note": "Its own record lists a doubt.", "r²SCAN+rVV10": -1.31, "HSE06-D3(BJ)": -1.16, "rev-vdW-DF2": -1.12, "RPBE": -0.47, "ωB97M-V": -1.16}, {"member": "H₂", "note": "Its own record lists a doubt.", "r²SCAN+rVV10": -0.09, "HSE06-D3(BJ)": -0.09, "rev-vdW-DF2": -0.04, "RPBE": 0.12, "ωB97M-V": -0.1}, {"member": "H₂O", "note": "Its own record lists a doubt.", "r²SCAN+rVV10": -0.91, "HSE06-D3(BJ)": -0.79, "rev-vdW-DF2": -0.65, "RPBE": -0.23, "ωB97M-V": -0.87}, {"member": "H₂S", "r²SCAN+rVV10": -0.58, "HSE06-D3(BJ)": -0.53, "rev-vdW-DF2": -0.45, "RPBE": 0.08, "ωB97M-V": -0.54}, {"member": "NH₃", "note": "Its own record lists a doubt.", "r²SCAN+rVV10": -1.09, "HSE06-D3(BJ)": -0.83, "rev-vdW-DF2": -1.61, "RPBE": -0.83, "ωB97M-V": -0.88}, {"member": "N₂H₄", "note": "Its own record lists a doubt.", "r²SCAN+rVV10": -1.34, "HSE06-D3(BJ)": -0.94, "rev-vdW-DF2": -1.9, "RPBE": -0.93, "ωB97M-V": -0.99}], "agreement": {"margin": 0.03, "all methods but RPBE": {"on_each_member's_sign": {"agree": 6, "disagree": 0}, "on_each_pair's_order": {"agree": 12, "disagree": 2, "too_close_to_tell": 1}}, "all methods": {"on_each_member's_sign": {"agree": 4, "disagree": 2}, "on_each_pair's_order": {"agree": 12, "disagree": 2, "too_close_to_tell": 1}}, "HSE06-D3(BJ) against r²SCAN+rVV10": {"on_each_member's_sign": {"agree": 6, "disagree": 0}, "on_each_pair's_order": {"agree": 14, "disagree": 0, "too_close_to_tell": 1}, "mean_difference": 0.163, "mean_absolute_difference_as_percent_of_the_mean_size": 18.4, "mean_absolute_difference_in_changes_between_members_as_percent_of_their_mean_size": 30.9}, "rev-vdW-DF2 against r²SCAN+rVV10": {"on_each_member's_sign": {"agree": 6, "disagree": 0}, "on_each_pair's_order": {"agree": 13, "disagree": 1, "too_close_to_tell": 1}, "mean_difference": -0.075, "mean_absolute_difference_as_percent_of_the_mean_size": 32.1, "mean_absolute_difference_in_changes_between_members_as_percent_of_their_mean_size": 73.2}, "ωB97M-V against r²SCAN+rVV10": {"on_each_member's_sign": {"agree": 6, "disagree": 0}, "on_each_pair's_order": {"agree": 13, "disagree": 0, "too_close_to_tell": 2}, "mean_difference": 0.13, "mean_absolute_difference_as_percent_of_the_mean_size": 15.0, "mean_absolute_difference_in_changes_between_members_as_percent_of_their_mean_size": 28.1}, "RPBE against r²SCAN+rVV10": {"on_each_member's_sign": {"agree": 4, "disagree": 2}, "on_each_pair's_order": {"agree": 13, "disagree": 1, "too_close_to_tell": 1}, "mean_difference": 0.51, "mean_absolute_difference_as_percent_of_the_mean_size": 57.5, "mean_absolute_difference_in_changes_between_members_as_percent_of_their_mean_size": 54.1}}}, {"quantity": "the reaction energy, in eV", "methods_and_checks": ["Plane-wave PAW DFT on slabs in the DFT code, with no zero-point terms. A learned potential proposed the structures, r²SCAN+rVV10 converged them, and any other method is a single point on those. This sort of step missed our check against measurements. Against 4 measured apparent activation energies, of silanes with silica's OH and of water with Al–CH₃, with zero-point terms added, r²SCAN+rVV10 was off by 0.27 eV on average (31% of their mean size), and too low in 2. On the same structures the error was 0.26 eV (30%) in HSE06-D3(BJ), 0.28 eV (33%) in rev-vdW-DF2, 0.48 eV (56%) in RPBE. Of 5 differences over 0.3 eV between those cases, r²SCAN+rVV10 had the right sign in 3, and was off by 0.45 eV (55%) on average. One reference was measured in supercritical CO₂, and one is our slope through two measured rates. No barrier of a metal precursor, or on a nitride, was checked. As a rough test of energies, one molecule's ligand exchanges in r²SCAN+rVV10 released this share of a whole cycle's measured heat, which includes the film's condensation: 72% for Al₂O₃. RPBE has no dispersion term, so can put a state that dispersion binds, as it does a large adsorbed molecule, far too high. The methods' agreement is therefore also counted without it."], "members": [{"member": "HCOOH", "note": "Its own record lists a doubt.", "r²SCAN+rVV10": 0.52, "HSE06-D3(BJ)": 0.55, "rev-vdW-DF2": 0.46, "RPBE": 0.18, "ωB97M-V": 0.55}, {"member": "H₂", "note": "Its own record lists a doubt.", "r²SCAN+rVV10": 1.98, "HSE06-D3(BJ)": 1.85, "rev-vdW-DF2": 1.65, "RPBE": 1.1, "ωB97M-V": 1.94}, {"member": "H₂O", "note": "Its own record lists a doubt.", "r²SCAN+rVV10": 1.09, "HSE06-D3(BJ)": 1.09, "rev-vdW-DF2": 0.81, "RPBE": 0.48, "ωB97M-V": 1.17}, {"member": "H₂S", "r²SCAN+rVV10": 0.76, "HSE06-D3(BJ)": 0.7, "rev-vdW-DF2": 0.44, "RPBE": 0.04, "ωB97M-V": 0.89}, {"member": "NH₃", "note": "Its own record lists a doubt.", "r²SCAN+rVV10": 1.45, "HSE06-D3(BJ)": 1.45, "rev-vdW-DF2": 1.06, "RPBE": 0.71, "ωB97M-V": 1.55}, {"member": "N₂H₄", "note": "Its own record lists a doubt.", "r²SCAN+rVV10": 0.82, "HSE06-D3(BJ)": 1.07, "rev-vdW-DF2": 0.01, "RPBE": 0.15, "ωB97M-V": 1.13}], "agreement": {"margin": 0.03, "all methods but RPBE": {"on_each_member's_sign": {"agree": 5, "disagree": 0, "too_close_to_tell": 1}, "on_each_pair's_order": {"agree": 11, "disagree": 2, "too_close_to_tell": 2}}, "all methods": {"on_each_member's_sign": {"agree": 5, "disagree": 0, "too_close_to_tell": 1}, "on_each_pair's_order": {"agree": 11, "disagree": 3, "too_close_to_tell": 1}}, "HSE06-D3(BJ) against r²SCAN+rVV10": {"on_each_member's_sign": {"agree": 6, "disagree": 0}, "on_each_pair's_order": {"agree": 14, "disagree": 0, "too_close_to_tell": 1}, "mean_difference": 0.015, "mean_absolute_difference_as_percent_of_the_mean_size": 7.1, "mean_absolute_difference_in_changes_between_members_as_percent_of_their_mean_size": 22.5}, "rev-vdW-DF2 against r²SCAN+rVV10": {"on_each_member's_sign": {"agree": 5, "disagree": 0, "too_close_to_tell": 1}, "on_each_pair's_order": {"agree": 12, "disagree": 2, "too_close_to_tell": 1}, "mean_difference": -0.365, "mean_absolute_difference_as_percent_of_the_mean_size": 33.1, "mean_absolute_difference_in_changes_between_members_as_percent_of_their_mean_size": 42.4}, "ωB97M-V against r²SCAN+rVV10": {"on_each_member's_sign": {"agree": 6, "disagree": 0}, "on_each_pair's_order": {"agree": 15, "disagree": 0}, "mean_difference": 0.102, "mean_absolute_difference_as_percent_of_the_mean_size": 10.4, "mean_absolute_difference_in_changes_between_members_as_percent_of_their_mean_size": 21.5}, "RPBE against r²SCAN+rVV10": {"on_each_member's_sign": {"agree": 6, "disagree": 0}, "on_each_pair's_order": {"agree": 13, "disagree": 1, "too_close_to_tell": 1}, "mean_difference": -0.66, "mean_absolute_difference_as_percent_of_the_mean_size": 59.8, "mean_absolute_difference_in_changes_between_members_as_percent_of_their_mean_size": 32.6}}}]}